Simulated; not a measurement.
{"material": "amorphous Ge₀.₉Zn₀.₁O₁.₉ on GaN", "family": "amorphous insulators on GaN and silicon carbide", "design": {"channel": "GaN", "host": "Ge", "guest": "Zn", "share": 0.1, "nitrogen": 0}, "what": "one periodic stack of amorphous Ge₀.₉Zn₀.₁O₁.₉ and GaN(0001), with two interfaces", "formula": "Ga120Zn4Ge37H18N120O87", "method": "Quenched from the melt with the learned potential PET-MAD, and partly relaxed in r²SCAN with the channel's inner planes held. The barriers use this stack's line-up, HSE06 edges for the channel, and dielectric-dependent PBE0 edges for the vibrating glass. The channel is two mirrored halves, whose backs are capped with hydrogen and face each other across a gap.", "check_against_measurements": {"summary": "Barriers for holes were compared with 18 photoemission values from three groups, mostly of simple oxides on GaN. A change of insulator within one group's values was 0.63 eV off, against 1.03 eV for predicting no change, but among the metal oxides alone it was hardly better than predicting no change. Barriers for electrons failed the same check (1.6 eV off, no better than no change), and oxynitrides, the interface's own dipole and the other properties are unchecked.", "properties": {"barrier for holes": {"bar": "missed, with an error in a change of 0.63 eV, where 0.5 was allowed and predicting no change gives 1.03", "least_change_taken_as_resolved": "0.65 eV"}}, "failed": {"barrier for electrons": "an error in a change of 1.63 eV, against a bar of 0.50 and 1.60 for predicting no change"}}, "known_limit": "Against 12 measured cases on GaN and SiC, ten of this method's conduction edges were within about 0.8 eV, as often high as low. MgO's was about 3 eV too low, and that of an oxide of Al and Ti 1.5 eV too high. So a change in the barrier for electrons between insulators was no better than predicting none.", "caveats": ["By our own rule, a cell is partly crystallised if its cations' strongest Bragg peak is over half a perfect crystal's. Glassy ones have 0.15 to 0.4 of it, and some lie between.", "The hybrid's gaps of these glasses can miss those of real films by about 2 eV either way. Silica's is 9.9 eV against a measured 8.9 (Afanas'ev and Stesmans, 2000), and MgO's barriers on GaN are 2.3 eV for holes and 0.1 for electrons, against a measured 1.2 and 2.8 (Supardan and colleagues, 2019)."], "quench_ps": 13.8, "partly_crystallised": false, "strongest_bragg_peak_of_the_cations": 0.217, "barriers_ev": {"electrons": 1.346, "holes": 1.659}, "r2scan_gap_at_one_k_point_ev": 2.04, "largest_force_left_ev_angstrom": 0.11, "structure_from_learned_potential": {"lattice_angstrom": [[9.567, 5.524, 0.0], [-9.567, 5.524, 0.0], [0.0, 0.0, 49.479]], "sites_fractional": [["Ga", 0.9986, 0.5021, 0.565], ["Ga", 0.1632, 0.8314, 0.5661], ["Ga", 0.9954, 0.997, 0.5642], ["Ga", 0.1627, 0.339, 0.5655], ["Ga", 0.3336, 0.6725, 0.5665], ["Ga", 0.323, 0.1624, 0.5675], ["Ga", 0.4936, 0.4955, 0.5675], ["Ga", 0.6665, 0.8308, 0.565], ["Ga", 0.4982, 0.0018, 0.5699], ["Ga", 0.6654, 0.3438, 0.5657], ["Ga", 0.8205, 0.6509, 0.5688], ["Ga", 0.8352, 0.1684, 0.5677], ["N", 0.1678, 0.6678, 0.5531], ["N", 0.3321, 0.9997, 0.5551], ["N", 0.1603, 0.1683, 0.5539], ["N", 0.3324, 0.5042, 0.5542], ["N", 0.5019, 0.839, 0.5546], ["N", 0.4888, 0.3266, 0.554], ["N", 0.6614, 0.6599, 0.554], ["N", 0.8305, 0.0007, 0.5532], ["N", 0.6647, 0.1703, 0.557], ["N", 0.8339, 0.5005, 0.5516], ["N", 0.9919, 0.8264, 0.5543], ["N", 0.9951, 0.334, 0.553], ["Ga", 0.1669, 0.6667, 0.5142], ["Ga", 0.3338, 0.0001, 0.5152], ["Ga", 0.1665, 0.1673, 0.5143], ["Ga", 0.3339, 0.501, 0.5146], ["Ga", 0.5001, 0.8345, 0.5148], ["Ga", 0.4982, 0.3325, 0.5147], ["Ga", 0.6666, 0.665, 0.5147], ["Ga", 0.833, 0.0005, 0.5141], ["Ga", 0.6663, 0.167, 0.5157], ["Ga", 0.8337, 0.5008, 0.5135], ["Ga", 0.9983, 0.831, 0.5147], ["Ga", 0.999, 0.3333, 0.5141], ["N", 0.0, 0.5, 0.5016], ["N", 0.1667, 0.8333, 0.5016], ["N", 0.0, 0.0, 0.5016], ["N", 0.1667, 0.3333, 0.5016], ["N", 0.3333, 0.6667, 0.5016], ["N", 0.3333, 0.1667, 0.5016], ["N", 0.5, 0.5, 0.5016], ["N", 0.6667, 0.8333, 0.5016], ["N", 0.5, 0.0, 0.5016], ["N", 0.6667, 0.3333, 0.5016], ["N", 0.8333, 0.6667, 0.5016], ["N", 0.8333, 0.1667, 0.5016], ["Ga", 0.0, 0.5, 0.4621], ["Ga", 0.1667, 0.8333, 0.4621], ["Ga", 0.0, 0.0, 0.4621], ["Ga", 0.1667, 0.3333, 0.4621], ["Ga", 0.3333, 0.6667, 0.4621], ["Ga", 0.3333, 0.1667, 0.4621], ["Ga", 0.5, 0.5, 0.4621], ["Ga", 0.6667, 0.8333, 0.4621], ["Ga", 0.5, 0.0, 0.4621], ["Ga", 0.6667, 0.3333, 0.4621], ["Ga", 0.8333, 0.6667, 0.4621], ["Ga", 0.8333, 0.1667, 0.4621], ["N", 0.1667, 0.6667, 0.4491], ["N", 0.3333, 1.0, 0.4491], ["N", 0.1667, 0.1667, 0.4491], ["N", 0.3333, 0.5, 0.4491], ["N", 0.5, 0.8333, 0.4491], ["N", 0.5, 0.3333, 0.4491], ["N", 0.6667, 0.6667, 0.4491], ["N", 0.8333, 1.0, 0.4491], ["N", 0.6667, 0.1667, 0.4491], ["N", 0.8333, 0.5, 0.4491], ["N", 0.0, 0.8333, 0.4491], ["N", 1.0, 0.3333, 0.4491], ["Ga", 0.1667, 0.6667, 0.4096], ["Ga", 0.3333, 1.0, 0.4096], ["Ga", 0.1667, 0.1667, 0.4096], ["Ga", 0.3333, 0.5, 0.4096], ["Ga", 0.5, 0.8333, 0.4096], ["Ga", 0.5, 0.3333, 0.4096], ["Ga", 0.6667, 0.6667, 0.4096], ["Ga", 0.8333, 1.0, 0.4096], ["Ga", 0.6667, 0.1667, 0.4096], ["Ga", 0.8333, 0.5, 0.4096], ["Ga", 0.0, 0.8333, 0.4096], ["Ga", 1.0, 0.3333, 0.4096], ["N", 0.0, 0.5, 0.3967], ["N", 0.1667, 0.8333, 0.3967], ["N", 0.0, 0.0, 0.3967], ["N", 0.1667, 0.3333, 0.3967], ["N", 0.3333, 0.6667, 0.3967], ["N", 0.3333, 0.1667, 0.3967], ["N", 0.5, 0.5, 0.3967], ["N", 0.6667, 0.8333, 0.3967], ["N", 0.5, 0.0, 0.3967], ["N", 0.6667, 0.3333, 0.3967], ["N", 0.8333, 0.6667, 0.3967], ["N", 0.8333, 0.1667, 0.3967], ["Ga", 0.0, 0.5, 0.3571], ["Ga", 0.1667, 0.8333, 0.3571], ["Ga", 0.0, 0.0, 0.3571], ["Ga", 0.1667, 0.3333, 0.3571], ["Ga", 0.3333, 0.6667, 0.3571], ["Ga", 0.3333, 0.1667, 0.3571], ["Ga", 0.5, 0.5, 0.3571], ["Ga", 0.6667, 0.8333, 0.3571], ["Ga", 0.5, 0.0, 0.3571], ["Ga", 0.6667, 0.3333, 0.3571], ["Ga", 0.8333, 0.6667, 0.3571], ["Ga", 0.8333, 0.1667, 0.3571], ["N", 0.1667, 0.6667, 0.3442], ["N", 0.3333, 1.0, 0.3442], ["N", 0.1667, 0.1667, 0.3442], ["N", 0.3333, 0.5, 0.3442], ["N", 0.5, 0.8333, 0.3442], ["N", 0.5, 0.3333, 0.3442], ["N", 0.6667, 0.6667, 0.3442], ["N", 0.8333, 1.0, 0.3442], ["N", 0.6667, 0.1667, 0.3442], ["N", 0.8333, 0.5, 0.3442], ["N", 0.0, 0.8333, 0.3442], ["N", 1.0, 0.3333, 0.3442], ["H", 0.3333, 1.0, 0.3235], ["H", 0.1667, 0.1667, 0.3235], ["H", 0.3333, 0.5, 0.3235], ["H", 0.5, 0.8333, 0.3235], ["H", 0.6667, 0.6667, 0.3235], ["H", 0.6667, 0.1667, 0.3235], ["H", 0.8333, 0.5, 0.3235], ["H", 0.0, 0.8333, 0.3235], ["H", 1.0, 0.3333, 0.3235], ["Ga", 0.0064, 0.5005, 0.0003], ["Ga", 0.1714, 0.8341, 0.9977], ["Ga", 0.0001, 0.9983, 0.0017], ["Ga", 0.1678, 0.3341, 0.0012], ["Ga", 0.337, 0.6687, 0.9991], ["Ga", 0.3338, 0.1655, 0.0028], ["Ga", 0.4982, 0.4987, 0.9984], ["Ga", 0.6683, 0.8377, 0.9996], ["Ga", 0.5073, 0.0038, 0.0], ["Ga", 0.6647, 0.3304, 0.001], ["Ga", 0.8351, 0.664, 0.9986], ["Ga", 0.838, 0.1749, 0.0001], ["N", 0.1712, 0.6699, 0.0124], ["N", 0.3369, 0.9996, 0.0125], ["N", 0.1665, 0.1645, 0.014], ["N", 0.3349, 0.5008, 0.0127], ["N", 0.5031, 0.8353, 0.0132], ["N", 0.4994, 0.3343, 0.0139], ["N", 0.6684, 0.6682, 0.0109], ["N", 0.8359, 0.0045, 0.0128], ["N", 0.6708, 0.1692, 0.0141], ["N", 0.8355, 0.4996, 0.012], ["N", 0.0018, 0.8306, 0.0121], ["N", 0.0032, 0.3347, 0.0142], ["Ga", 0.168, 0.6675, 0.0519], ["Ga", 0.3339, 0.9992, 0.0522], ["Ga", 0.1666, 0.1666, 0.0531], ["Ga", 0.334, 0.5005, 0.0521], ["Ga", 0.5004, 0.8335, 0.0522], ["Ga", 0.5002, 0.3341, 0.0528], ["Ga", 0.6668, 0.6668, 0.0514], ["Ga", 0.8334, 0.0009, 0.0523], ["Ga", 0.6672, 0.1668, 0.0528], ["Ga", 0.8338, 0.5001, 0.052], ["Ga", 0.0007, 0.8324, 0.0519], ["Ga", 0.0001, 0.3332, 0.0529], ["N", 0.0, 0.5, 0.0654], ["N", 0.1667, 0.8333, 0.0654], ["N", 0.0, 0.0, 0.0654], ["N", 0.1667, 0.3333, 0.0654], ["N", 0.3333, 0.6667, 0.0654], ["N", 0.3333, 0.1667, 0.0654], ["N", 0.5, 0.5, 0.0654], ["N", 0.6667, 0.8333, 0.0654], ["N", 0.5, 0.0, 0.0654], ["N", 0.6667, 0.3333, 0.0654], ["N", 0.8333, 0.6667, 0.0654], ["N", 0.8333, 0.1667, 0.0654], ["Ga", 0.0, 0.5, 0.105], ["Ga", 0.1667, 0.8333, 0.105], ["Ga", 0.0, 0.0, 0.105], ["Ga", 0.1667, 0.3333, 0.105], ["Ga", 0.3333, 0.6667, 0.105], ["Ga", 0.3333, 0.1667, 0.105], ["Ga", 0.5, 0.5, 0.105], ["Ga", 0.6667, 0.8333, 0.105], ["Ga", 0.5, 0.0, 0.105], ["Ga", 0.6667, 0.3333, 0.105], ["Ga", 0.8333, 0.6667, 0.105], ["Ga", 0.8333, 0.1667, 0.105], ["N", 0.1667, 0.6667, 0.1179], ["N", 0.3333, 1.0, 0.1179], ["N", 0.1667, 0.1667, 0.1179], ["N", 0.3333, 0.5, 0.1179], ["N", 0.5, 0.8333, 0.1179], ["N", 0.5, 0.3333, 0.1179], ["N", 0.6667, 0.6667, 0.1179], ["N", 0.8333, 1.0, 0.1179], ["N", 0.6667, 0.1667, 0.1179], ["N", 0.8333, 0.5, 0.1179], ["N", 0.0, 0.8333, 0.1179], ["N", 1.0, 0.3333, 0.1179], ["Ga", 0.1667, 0.6667, 0.1575], ["Ga", 0.3333, 1.0, 0.1575], ["Ga", 0.1667, 0.1667, 0.1575], ["Ga", 0.3333, 0.5, 0.1575], ["Ga", 0.5, 0.8333, 0.1575], ["Ga", 0.5, 0.3333, 0.1575], ["Ga", 0.6667, 0.6667, 0.1575], ["Ga", 0.8333, 1.0, 0.1575], ["Ga", 0.6667, 0.1667, 0.1575], ["Ga", 0.8333, 0.5, 0.1575], ["Ga", 0.0, 0.8333, 0.1575], ["Ga", 1.0, 0.3333, 0.1575], ["N", 0.0, 0.5, 0.1704], ["N", 0.1667, 0.8333, 0.1704], ["N", 0.0, 0.0, 0.1704], ["N", 0.1667, 0.3333, 0.1704], ["N", 0.3333, 0.6667, 0.1704], ["N", 0.3333, 0.1667, 0.1704], ["N", 0.5, 0.5, 0.1704], ["N", 0.6667, 0.8333, 0.1704], ["N", 0.5, 0.0, 0.1704], ["N", 0.6667, 0.3333, 0.1704], ["N", 0.8333, 0.6667, 0.1704], ["N", 0.8333, 0.1667, 0.1704], ["Ga", 0.0, 0.5, 0.21], ["Ga", 0.1667, 0.8333, 0.21], ["Ga", 0.0, 0.0, 0.21], ["Ga", 0.1667, 0.3333, 0.21], ["Ga", 0.3333, 0.6667, 0.21], ["Ga", 0.3333, 0.1667, 0.21], ["Ga", 0.5, 0.5, 0.21], ["Ga", 0.6667, 0.8333, 0.21], ["Ga", 0.5, 0.0, 0.21], ["Ga", 0.6667, 0.3333, 0.21], ["Ga", 0.8333, 0.6667, 0.21], ["Ga", 0.8333, 0.1667, 0.21], ["N", 0.1667, 0.6667, 0.2229], ["N", 0.3333, 1.0, 0.2229], ["N", 0.1667, 0.1667, 0.2229], ["N", 0.3333, 0.5, 0.2229], ["N", 0.5, 0.8333, 0.2229], ["N", 0.5, 0.3333, 0.2229], ["N", 0.6667, 0.6667, 0.2229], ["N", 0.8333, 1.0, 0.2229], ["N", 0.6667, 0.1667, 0.2229], ["N", 0.8333, 0.5, 0.2229], ["N", 0.0, 0.8333, 0.2229], ["N", 1.0, 0.3333, 0.2229], ["H", 0.3333, 1.0, 0.2435], ["H", 0.1667, 0.1667, 0.2435], ["H", 0.3333, 0.5, 0.2435], ["H", 0.5, 0.8333, 0.2435], ["H", 0.6667, 0.6667, 0.2435], ["H", 0.6667, 0.1667, 0.2435], ["H", 0.8333, 0.5, 0.2435], ["H", 0.0, 0.8333, 0.2435], ["H", 1.0, 0.3333, 0.2435], ["O", 0.5411, 0.0211, 0.9638], ["Ge", 0.9388, 0.3561, 0.9429], ["O", 0.418, 0.964, 0.7905], ["Ge", 0.6874, 0.9336, 0.6605], ["Zn", 0.585, 0.1514, 0.642], ["Ge", 0.3711, 0.3645, 0.8645], ["Ge", 0.6069, 0.6266, 0.8999], ["O", 0.4728, 0.2799, 0.9167], ["O", 0.7054, 0.4302, 0.7507], ["O", 0.9029, 0.6282, 0.7894], ["Ge", 0.1317, 0.2233, 0.7162], ["O", 0.9184, 0.8801, 0.7117], ["O", 0.2484, 0.7023, 0.9177], ["O", 0.2191, 0.3572, 0.8773], ["O", 0.1825, 0.4449, 0.7809], ["Ge", 0.5992, 0.034, 0.7936], ["Ge", 0.0099, 0.2717, 0.6232], ["Ge", 0.2357, 0.3529, 0.7602], ["O", 0.5316, 0.8092, 0.6462], ["O", 0.3221, 0.1788, 0.9638], ["O", 0.2806, 0.9767, 0.9092], ["O", 0.6247, 0.4527, 0.8036], ["O", 0.8632, 0.1632, 0.6041], ["Ge", 0.02, 0.6755, 0.6175], ["O", 0.2619, 0.3982, 0.7251], ["O", 0.1581, 0.8479, 0.6989], ["O", 0.0302, 0.3396, 0.9155], ["O", 0.0371, 0.4972, 0.9643], ["O", 0.5145, 0.6342, 0.8027], ["O", 0.0817, 0.8745, 0.7551], ["Ge", 0.2713, 0.6279, 0.7796], ["O", 0.2475, 0.5523, 0.6549], ["O", 0.2908, 0.6884, 0.813], ["Ge", 0.8617, 0.5918, 0.9304], ["Ge", 0.5898, 0.7526, 0.7736], ["O", 0.751, 0.8132, 0.902], ["O", 0.8459, 0.4287, 0.9261], ["O", 0.9256, 0.6335, 0.7274], ["O", 0.9922, 0.9859, 0.6032], ["O", 0.2018, 0.853, 0.9615], ["O", 0.6335, 0.3131, 0.9646], ["Ge", 0.0791, 0.2375, 0.8968], ["Ge", 0.4104, 0.1332, 0.8953], ["O", 0.1621, 0.8206, 0.6032], ["Ge", 0.4013, 0.712, 0.9306], ["O", 0.497, 0.994, 0.6087], ["O", 0.9446, 0.0985, 0.878], ["O", 0.3052, 0.8416, 0.6521], ["Ge", 0.7407, 0.8268, 0.717], ["Zn", 0.8255, 0.1733, 0.6948], ["Ge", 0.7342, 0.5511, 0.7771], ["O", 0.8243, 0.9029, 0.6502], ["O", 0.7156, 0.9448, 0.6954], ["O", 0.7642, 0.4837, 0.683], ["O", 0.4879, 0.1781, 0.7281], ["O", 0.4517, 0.4725, 0.6053], ["O", 0.5563, 0.125, 0.883], ["O", 0.7854, 0.301, 0.7179], ["O", 0.7065, 0.1024, 0.6593], ["Ge", 0.5604, 0.0292, 0.8552], ["Zn", 0.3203, 0.5166, 0.6237], ["O", 0.1514, 0.3827, 0.6015], ["O", 0.1486, 0.8411, 0.8098], ["Ge", 0.4048, 0.2084, 0.7009], ["O", 0.4041, 0.0918, 0.6755], ["O", 0.3815, 0.9157, 0.8485], ["O", 0.6529, 0.9442, 0.8649], ["Ge", 0.5782, 0.442, 0.6223], ["O", 0.3552, 0.1986, 0.8688], ["Ge", 0.0704, 0.7531, 0.7795], ["Ge", 0.469, 0.4599, 0.8038], ["Ge", 0.7743, 0.9805, 0.8902], ["Ge", 0.6507, 0.2571, 0.7439], ["O", 0.1479, 0.1529, 0.917], ["O", 0.6336, 0.5718, 0.6475], ["O", 0.6418, 0.1205, 0.8254], ["O", 0.2888, 0.1507, 0.6041], ["O", 0.3858, 0.364, 0.7742], ["O", 0.0175, 0.0011, 0.9633], ["Ge", 0.6333, 0.5287, 0.682], ["Ge", 0.4109, 0.8338, 0.627], ["O", 0.4952, 0.4703, 0.9616], ["O", 0.4195, 0.6946, 0.7591], ["O", 0.6441, 0.9051, 0.7948], ["O", 0.5348, 0.8772, 0.9205], ["O", 0.1276, 0.9622, 0.6492], ["O", 0.0296, 0.4956, 0.6955], ["Ge", 0.6563, 0.9942, 0.9449], ["O", 0.5347, 0.5187, 0.8713], ["O", 0.6766, 0.1566, 0.7671], ["O", 0.7858, 0.0754, 0.9194], ["O", 0.452, 0.6032, 0.9139], ["O", 0.7061, 0.5612, 0.9145], ["O", 0.3904, 0.6746, 0.9644], ["O", 0.0125, 0.7356, 0.9164], ["O", 0.4756, 0.3779, 0.689], ["Ge", 0.1466, 0.0846, 0.6249], ["O", 0.9763, 0.5215, 0.6009], ["O", 0.7088, 0.8825, 0.9624], ["O", 0.6959, 0.6723, 0.7628], ["O", 0.0019, 0.1945, 0.6945], ["O", 0.6872, 0.8132, 0.6012], ["O", 0.2254, 0.1398, 0.7041], ["O", 0.96, 0.3534, 0.6471], ["Ge", 0.4964, 0.3224, 0.9506], ["O", 0.0983, 0.1825, 0.7516], ["Ge", 0.1908, 0.8183, 0.9273], ["Ge", 0.2427, 0.9362, 0.6696], ["Ge", 0.0264, 0.8164, 0.7224], ["O", 0.6426, 0.6643, 0.7007], ["O", 0.3451, 0.6914, 0.6044], ["Ge", 0.8339, 0.8448, 0.6183], ["Zn", 0.8467, 0.8465, 0.9447], ["O", 0.6856, 0.4712, 0.5937], ["O", 0.099, 0.1967, 0.64], ["O", 0.0291, 0.641, 0.6513], ["O", 0.3546, 0.3694, 0.8297], ["O", 0.1557, 0.6734, 0.7643], ["O", 0.8342, 0.2015, 0.9627], ["Ge", 0.0817, 0.5169, 0.6617], ["Ge", 0.3099, 0.8544, 0.8166], ["O", 0.5374, 0.2831, 0.6345], ["Ge", 0.8779, 0.4864, 0.7078], ["Ge", 0.1582, 0.1628, 0.9517], ["O", 0.8753, 0.711, 0.6096], ["O", 0.6789, 0.8697, 0.7447], ["O", 0.1487, 0.3023, 0.9646], ["O", 0.8472, 0.6791, 0.9604]]}, "structure_after_r2scan": {"lattice_angstrom": [[9.567, 5.524, 0.0], [-9.567, 5.524, 0.0], [0.0, 0.0, 49.479]], "sites_fractional": [["Ga", 0.0007, 0.502, 0.5651], ["Ga", 0.165, 0.8312, 0.5665], ["Ga", 0.9976, 0.9975, 0.5648], ["Ga", 0.1647, 0.3382, 0.5657], ["Ga", 0.3355, 0.6719, 0.5668], ["Ga", 0.3255, 0.1625, 0.5677], ["Ga", 0.4953, 0.4946, 0.5682], ["Ga", 0.6688, 0.8306, 0.5655], ["Ga", 0.5008, 0.0012, 0.57], ["Ga", 0.6678, 0.3434, 0.5663], ["Ga", 0.8241, 0.6525, 0.5685], ["Ga", 0.8373, 0.168, 0.5679], ["N", 0.17, 0.668, 0.5532], ["N", 0.334, 0.9995, 0.5553], ["N", 0.1624, 0.1678, 0.554], ["N", 0.3347, 0.5038, 0.5544], ["N", 0.5042, 0.8384, 0.5547], ["N", 0.4915, 0.3271, 0.5542], ["N", 0.6629, 0.6588, 0.5542], ["N", 0.8327, 0.0004, 0.5534], ["N", 0.6671, 0.1704, 0.5571], ["N", 0.8357, 0.5009, 0.5518], ["N", 0.994, 0.8271, 0.5544], ["N", 0.9974, 0.334, 0.5531], ["Ga", 0.1673, 0.6668, 0.5142], ["Ga", 0.334, 0.0001, 0.5153], ["Ga", 0.1666, 0.1672, 0.5144], ["Ga", 0.3342, 0.5011, 0.5148], ["Ga", 0.5005, 0.8345, 0.5149], ["Ga", 0.4984, 0.3326, 0.5148], ["Ga", 0.6666, 0.6649, 0.5148], ["Ga", 0.8333, 0.0005, 0.5142], ["Ga", 0.6666, 0.1671, 0.5158], ["Ga", 0.8339, 0.5009, 0.5136], ["Ga", 0.9987, 0.8313, 0.5148], ["Ga", 0.9993, 0.3333, 0.5142], ["N", 0.0, 0.5, 0.5016], ["N", 0.1667, 0.8333, 0.5016], ["N", 0.0, 0.0, 0.5016], ["N", 0.1667, 0.3333, 0.5016], ["N", 0.3333, 0.6667, 0.5016], ["N", 0.3333, 0.1667, 0.5016], ["N", 0.5, 0.5, 0.5016], ["N", 0.6667, 0.8333, 0.5016], ["N", 0.5, 0.0, 0.5016], ["N", 0.6667, 0.3333, 0.5016], ["N", 0.8333, 0.6667, 0.5016], ["N", 0.8333, 0.1667, 0.5016], ["Ga", 0.0, 0.5, 0.4621], ["Ga", 0.1667, 0.8333, 0.4621], ["Ga", 0.0, 0.0, 0.4621], ["Ga", 0.1667, 0.3333, 0.4621], ["Ga", 0.3333, 0.6667, 0.4621], ["Ga", 0.3333, 0.1667, 0.4621], ["Ga", 0.5, 0.5, 0.4621], ["Ga", 0.6667, 0.8333, 0.4621], ["Ga", 0.5, 0.0, 0.4621], ["Ga", 0.6667, 0.3333, 0.4621], ["Ga", 0.8333, 0.6667, 0.4621], ["Ga", 0.8333, 0.1667, 0.4621], ["N", 0.1667, 0.6667, 0.4491], ["N", 0.3333, 1.0, 0.4491], ["N", 0.1667, 0.1667, 0.4491], ["N", 0.3333, 0.5, 0.4491], ["N", 0.5, 0.8333, 0.4491], ["N", 0.5, 0.3333, 0.4491], ["N", 0.6667, 0.6667, 0.4491], ["N", 0.8333, 1.0, 0.4491], ["N", 0.6667, 0.1667, 0.4491], ["N", 0.8333, 0.5, 0.4491], ["N", 0.0, 0.8333, 0.4491], ["N", 1.0, 0.3333, 0.4491], ["Ga", 0.1667, 0.6667, 0.4096], ["Ga", 0.3333, 1.0, 0.4096], ["Ga", 0.1667, 0.1667, 0.4096], ["Ga", 0.3333, 0.5, 0.4096], ["Ga", 0.5, 0.8333, 0.4096], ["Ga", 0.5, 0.3333, 0.4096], ["Ga", 0.6667, 0.6667, 0.4096], ["Ga", 0.8333, 1.0, 0.4096], ["Ga", 0.6667, 0.1667, 0.4096], ["Ga", 0.8333, 0.5, 0.4096], ["Ga", 0.0, 0.8333, 0.4096], ["Ga", 1.0, 0.3333, 0.4096], ["N", 0.0, 0.5, 0.3967], ["N", 0.1667, 0.8333, 0.3967], ["N", 0.0, 0.0, 0.3967], ["N", 0.1667, 0.3333, 0.3967], ["N", 0.3333, 0.6667, 0.3967], ["N", 0.3333, 0.1667, 0.3967], ["N", 0.5, 0.5, 0.3967], ["N", 0.6667, 0.8333, 0.3967], ["N", 0.5, 0.0, 0.3967], ["N", 0.6667, 0.3333, 0.3967], ["N", 0.8333, 0.6667, 0.3967], ["N", 0.8333, 0.1667, 0.3967], ["Ga", 0.0, 0.5, 0.3571], ["Ga", 0.1667, 0.8333, 0.3571], ["Ga", 0.0, 0.0, 0.3571], ["Ga", 0.1667, 0.3333, 0.3571], ["Ga", 0.3333, 0.6667, 0.3571], ["Ga", 0.3333, 0.1667, 0.3571], ["Ga", 0.5, 0.5, 0.3571], ["Ga", 0.6667, 0.8333, 0.3571], ["Ga", 0.5, 0.0, 0.3571], ["Ga", 0.6667, 0.3333, 0.3571], ["Ga", 0.8333, 0.6667, 0.3571], ["Ga", 0.8333, 0.1667, 0.3571], ["N", 0.1667, 0.6667, 0.3442], ["N", 0.3333, 1.0, 0.3442], ["N", 0.1667, 0.1667, 0.3442], ["N", 0.3333, 0.5, 0.3442], ["N", 0.5, 0.8333, 0.3442], ["N", 0.5, 0.3333, 0.3442], ["N", 0.6667, 0.6667, 0.3442], ["N", 0.8333, 1.0, 0.3442], ["N", 0.6667, 0.1667, 0.3442], ["N", 0.8333, 0.5, 0.3442], ["N", 0.0, 0.8333, 0.3442], ["N", 1.0, 0.3333, 0.3442], ["H", 0.3333, 1.0, 0.3235], ["H", 0.1667, 0.1667, 0.3235], ["H", 0.3333, 0.5, 0.3235], ["H", 0.5, 0.8333, 0.3235], ["H", 0.6667, 0.6667, 0.3235], ["H", 0.6667, 0.1667, 0.3235], ["H", 0.8333, 0.5, 0.3235], ["H", 0.0, 0.8333, 0.3235], ["H", 1.0, 0.3333, 0.3235], ["Ga", 0.0059, 0.5005, 0.0001], ["Ga", 0.1699, 0.8332, 0.998], ["Ga", 0.9982, 0.9974, 0.0015], ["Ga", 0.1671, 0.3337, 0.0011], ["Ga", 0.3352, 0.6673, 0.9995], ["Ga", 0.3324, 0.1648, 0.0027], ["Ga", 0.4974, 0.4977, 0.9988], ["Ga", 0.6668, 0.8357, 0.0], ["Ga", 0.5064, 0.0027, 0.0002], ["Ga", 0.6632, 0.3294, 0.0007], ["Ga", 0.8338, 0.6633, 0.9992], ["Ga", 0.8378, 0.1761, 0.9998], ["N", 0.1701, 0.6696, 0.0126], ["N", 0.336, 0.9991, 0.0124], ["N", 0.165, 0.1636, 0.0139], ["N", 0.3342, 0.4999, 0.0129], ["N", 0.5018, 0.8338, 0.0133], ["N", 0.4982, 0.3331, 0.014], ["N", 0.6673, 0.6668, 0.0114], ["N", 0.8344, 0.0042, 0.0125], ["N", 0.6698, 0.1686, 0.014], ["N", 0.8345, 0.4984, 0.0119], ["N", 0.0008, 0.8306, 0.0122], ["N", 0.0036, 0.3354, 0.0142], ["Ga", 0.1676, 0.6674, 0.052], ["Ga", 0.3337, 0.9991, 0.0521], ["Ga", 0.1663, 0.1666, 0.053], ["Ga", 0.3337, 0.5002, 0.0522], ["Ga", 0.5001, 0.8333, 0.0523], ["Ga", 0.5001, 0.3339, 0.0528], ["Ga", 0.6665, 0.6665, 0.0517], ["Ga", 0.8332, 0.0012, 0.0522], ["Ga", 0.6672, 0.1669, 0.0527], ["Ga", 0.8336, 0.4997, 0.0519], ["Ga", 0.0005, 0.8325, 0.052], ["Ga", 0.0001, 0.3334, 0.0528], ["N", 0.0, 0.5, 0.0654], ["N", 0.1667, 0.8333, 0.0654], ["N", 0.0, 0.0, 0.0654], ["N", 0.1667, 0.3333, 0.0654], ["N", 0.3333, 0.6667, 0.0654], ["N", 0.3333, 0.1667, 0.0654], ["N", 0.5, 0.5, 0.0654], ["N", 0.6667, 0.8333, 0.0654], ["N", 0.5, 0.0, 0.0654], ["N", 0.6667, 0.3333, 0.0654], ["N", 0.8333, 0.6667, 0.0654], ["N", 0.8333, 0.1667, 0.0654], ["Ga", 0.0, 0.5, 0.105], ["Ga", 0.1667, 0.8333, 0.105], ["Ga", 0.0, 0.0, 0.105], ["Ga", 0.1667, 0.3333, 0.105], ["Ga", 0.3333, 0.6667, 0.105], ["Ga", 0.3333, 0.1667, 0.105], ["Ga", 0.5, 0.5, 0.105], ["Ga", 0.6667, 0.8333, 0.105], ["Ga", 0.5, 0.0, 0.105], ["Ga", 0.6667, 0.3333, 0.105], ["Ga", 0.8333, 0.6667, 0.105], ["Ga", 0.8333, 0.1667, 0.105], ["N", 0.1667, 0.6667, 0.1179], ["N", 0.3333, 1.0, 0.1179], ["N", 0.1667, 0.1667, 0.1179], ["N", 0.3333, 0.5, 0.1179], ["N", 0.5, 0.8333, 0.1179], ["N", 0.5, 0.3333, 0.1179], ["N", 0.6667, 0.6667, 0.1179], ["N", 0.8333, 1.0, 0.1179], ["N", 0.6667, 0.1667, 0.1179], ["N", 0.8333, 0.5, 0.1179], ["N", 0.0, 0.8333, 0.1179], ["N", 1.0, 0.3333, 0.1179], ["Ga", 0.1667, 0.6667, 0.1575], ["Ga", 0.3333, 1.0, 0.1575], ["Ga", 0.1667, 0.1667, 0.1575], ["Ga", 0.3333, 0.5, 0.1575], ["Ga", 0.5, 0.8333, 0.1575], ["Ga", 0.5, 0.3333, 0.1575], ["Ga", 0.6667, 0.6667, 0.1575], ["Ga", 0.8333, 1.0, 0.1575], ["Ga", 0.6667, 0.1667, 0.1575], ["Ga", 0.8333, 0.5, 0.1575], ["Ga", 0.0, 0.8333, 0.1575], ["Ga", 1.0, 0.3333, 0.1575], ["N", 0.0, 0.5, 0.1704], ["N", 0.1667, 0.8333, 0.1704], ["N", 0.0, 0.0, 0.1704], ["N", 0.1667, 0.3333, 0.1704], ["N", 0.3333, 0.6667, 0.1704], ["N", 0.3333, 0.1667, 0.1704], ["N", 0.5, 0.5, 0.1704], ["N", 0.6667, 0.8333, 0.1704], ["N", 0.5, 0.0, 0.1704], ["N", 0.6667, 0.3333, 0.1704], ["N", 0.8333, 0.6667, 0.1704], ["N", 0.8333, 0.1667, 0.1704], ["Ga", 0.0, 0.5, 0.21], ["Ga", 0.1667, 0.8333, 0.21], ["Ga", 0.0, 0.0, 0.21], ["Ga", 0.1667, 0.3333, 0.21], ["Ga", 0.3333, 0.6667, 0.21], ["Ga", 0.3333, 0.1667, 0.21], ["Ga", 0.5, 0.5, 0.21], ["Ga", 0.6667, 0.8333, 0.21], ["Ga", 0.5, 0.0, 0.21], ["Ga", 0.6667, 0.3333, 0.21], ["Ga", 0.8333, 0.6667, 0.21], ["Ga", 0.8333, 0.1667, 0.21], ["N", 0.1667, 0.6667, 0.2229], ["N", 0.3333, 1.0, 0.2229], ["N", 0.1667, 0.1667, 0.2229], ["N", 0.3333, 0.5, 0.2229], ["N", 0.5, 0.8333, 0.2229], ["N", 0.5, 0.3333, 0.2229], ["N", 0.6667, 0.6667, 0.2229], ["N", 0.8333, 1.0, 0.2229], ["N", 0.6667, 0.1667, 0.2229], ["N", 0.8333, 0.5, 0.2229], ["N", 0.0, 0.8333, 0.2229], ["N", 1.0, 0.3333, 0.2229], ["H", 0.3333, 1.0, 0.2435], ["H", 0.1667, 0.1667, 0.2435], ["H", 0.3333, 0.5, 0.2435], ["H", 0.5, 0.8333, 0.2435], ["H", 0.6667, 0.6667, 0.2435], ["H", 0.6667, 0.1667, 0.2435], ["H", 0.8333, 0.5, 0.2435], ["H", 0.0, 0.8333, 0.2435], ["H", 1.0, 0.3333, 0.2435], ["O", 0.537, 0.0144, 0.9639], ["Ge", 0.938, 0.3584, 0.943], ["O", 0.4308, 0.9628, 0.7912], ["Ge", 0.6928, 0.9286, 0.6615], ["Zn", 0.597, 0.1523, 0.644], ["Ge", 0.3621, 0.3561, 0.8641], ["Ge", 0.5918, 0.6152, 0.901], ["O", 0.4615, 0.2738, 0.9168], ["O", 0.7031, 0.4237, 0.7512], ["O", 0.9157, 0.6083, 0.7888], ["Ge", 0.1369, 0.2096, 0.7183], ["O", 0.9239, 0.8671, 0.7104], ["O", 0.2257, 0.688, 0.918], ["O", 0.2065, 0.3463, 0.8756], ["O", 0.197, 0.4474, 0.7805], ["Ge", 0.6113, 0.0331, 0.7957], ["Ge", 0.014, 0.2663, 0.6235], ["Ge", 0.2493, 0.3516, 0.7607], ["O", 0.5379, 0.8068, 0.6465], ["O", 0.3166, 0.1752, 0.9639], ["O", 0.2697, 0.9695, 0.9094], ["O", 0.6351, 0.4487, 0.8054], ["O", 0.868, 0.159, 0.6041], ["Ge", 0.0228, 0.6709, 0.618], ["O", 0.2669, 0.3874, 0.7252], ["O", 0.1626, 0.8337, 0.6982], ["O", 0.022, 0.334, 0.9151], ["O", 0.0371, 0.5022, 0.964], ["O", 0.5314, 0.6359, 0.8044], ["O", 0.0832, 0.8644, 0.7546], ["Ge", 0.2879, 0.6302, 0.7793], ["O", 0.253, 0.5482, 0.6551], ["O", 0.3014, 0.6878, 0.8129], ["Ge", 0.8506, 0.5869, 0.931], ["Ge", 0.6092, 0.7544, 0.7753], ["O", 0.7376, 0.8011, 0.9029], ["O", 0.8426, 0.4282, 0.9261], ["O", 0.9337, 0.6228, 0.7279], ["O", 0.9984, 0.9826, 0.6037], ["O", 0.1903, 0.848, 0.9615], ["O", 0.6263, 0.3089, 0.9645], ["Ge", 0.0706, 0.2313, 0.8966], ["Ge", 0.3996, 0.1261, 0.8956], ["O", 0.1635, 0.817, 0.6034], ["Ge", 0.3776, 0.6932, 0.9303], ["O", 0.5056, 0.9921, 0.6084], ["O", 0.9349, 0.0872, 0.8791], ["O", 0.3118, 0.8385, 0.6514], ["Ge", 0.7487, 0.8178, 0.7176], ["Zn", 0.8298, 0.1617, 0.6977], ["Ge", 0.7442, 0.544, 0.7785], ["O", 0.8292, 0.8975, 0.6509], ["O", 0.7153, 0.9313, 0.6963], ["O", 0.7682, 0.4708, 0.6838], ["O", 0.4959, 0.1639, 0.73], ["O", 0.4586, 0.4703, 0.6061], ["O", 0.5478, 0.119, 0.8843], ["O", 0.7933, 0.2939, 0.72], ["O", 0.7145, 0.0984, 0.6609], ["Ge", 0.5552, 0.0246, 0.8566], ["Zn", 0.3262, 0.513, 0.624], ["O", 0.1569, 0.3764, 0.6019], ["O", 0.1549, 0.8372, 0.8087], ["Ge", 0.411, 0.1958, 0.7033], ["O", 0.4118, 0.0828, 0.6774], ["O", 0.3779, 0.9123, 0.8488], ["O", 0.6404, 0.9327, 0.8664], ["Ge", 0.5812, 0.4336, 0.6233], ["O", 0.3449, 0.1899, 0.8688], ["Ge", 0.0785, 0.7445, 0.7787], ["Ge", 0.4809, 0.4602, 0.8047], ["Ge", 0.7652, 0.9698, 0.8909], ["Ge", 0.6584, 0.2518, 0.7459], ["O", 0.1443, 0.1521, 0.9169], ["O", 0.6341, 0.5593, 0.6493], ["O", 0.6465, 0.1171, 0.8276], ["O", 0.2928, 0.1518, 0.6043], ["O", 0.4034, 0.37, 0.7742], ["O", 0.0108, 0.9996, 0.9631], ["Ge", 0.6374, 0.5167, 0.6837], ["Ge", 0.4199, 0.8327, 0.6268], ["O", 0.4882, 0.4664, 0.9621], ["O", 0.44, 0.696, 0.7601], ["O", 0.6603, 0.9073, 0.7962], ["O", 0.5116, 0.858, 0.92], ["O", 0.1376, 0.9621, 0.6499], ["O", 0.0339, 0.4832, 0.6955], ["Ge", 0.6334, 0.967, 0.9442], ["O", 0.5243, 0.5091, 0.8721], ["O", 0.6921, 0.162, 0.7703], ["O", 0.7705, 0.0579, 0.9208], ["O", 0.4328, 0.5857, 0.9144], ["O", 0.6889, 0.5498, 0.9168], ["O", 0.3773, 0.6687, 0.9643], ["O", 0.9977, 0.7365, 0.9171], ["O", 0.4817, 0.3655, 0.6916], ["Ge", 0.1524, 0.0823, 0.6256], ["O", 0.9823, 0.5182, 0.6012], ["O", 0.6958, 0.8664, 0.9624], ["O", 0.7153, 0.6733, 0.7654], ["O", 0.0017, 0.1737, 0.6974], ["O", 0.6948, 0.8138, 0.6013], ["O", 0.2313, 0.1254, 0.7067], ["O", 0.9645, 0.349, 0.647], ["Ge", 0.4907, 0.3203, 0.9504], ["O", 0.1118, 0.1779, 0.754], ["Ge", 0.1766, 0.8113, 0.9275], ["Ge", 0.2505, 0.9307, 0.67], ["Ge", 0.0321, 0.8054, 0.7218], ["O", 0.6468, 0.6508, 0.7031], ["O", 0.3522, 0.6889, 0.6045], ["Ge", 0.8395, 0.8425, 0.6188], ["Zn", 0.8423, 0.842, 0.9442], ["O", 0.6903, 0.4631, 0.5952], ["O", 0.0999, 0.1902, 0.641], ["O", 0.034, 0.6362, 0.6517], ["O", 0.358, 0.3655, 0.8292], ["O", 0.1754, 0.6777, 0.7633], ["O", 0.8381, 0.2097, 0.9632], ["Ge", 0.0868, 0.5117, 0.6617], ["Ge", 0.3158, 0.8519, 0.8164], ["O", 0.5368, 0.2727, 0.6354], ["Ge", 0.8841, 0.4757, 0.7083], ["Ge", 0.1534, 0.1606, 0.9516], ["O", 0.8777, 0.7067, 0.6103], ["O", 0.701, 0.8695, 0.7462], ["O", 0.1468, 0.3015, 0.9646], ["O", 0.8383, 0.6739, 0.9611]]}, "definitions": "The barrier for holes is the channel's valence edge less the insulator's, and that for electrons is the insulator's conduction edge less the channel's. By our own rule, the glass's valence edge passes over one filled level for every 20 anions, which in oxides usually puts it 0.2 to 0.7 eV under the highest, and with nitrogen can put it further. Its conduction edge passes over up to as many empty levels that are spread over fewer than ten atoms.", "run_times": ["r²SCAN and HSE06 on the channel's crystal (4 atoms): 11 s on 16 vCPUs (Intel Xeon).", "melt, quench and vibrations of the glass with PET-MAD, 6 runs (116 atoms): 1,964 to 2,611 s each on 4 vCPUs (AMD EPYC).", "r²SCAN relaxation of the glass in the DFT code, 6 runs (116 atoms): 251 to 923 s each on 16 vCPUs (Intel Xeon).", "levels of the glass in the DFT code, once with HSE06 and twice with dielectric-dependent PBE0, 6 runs (116 atoms): 713 to 1,367 s each on 16 vCPUs (Intel Xeon).", "melt and quench of the insulator on the channel with PET-MAD, 10 runs (296 atoms): 605 to 1,710 s each on 16 vCPUs (AMD EPYC, Intel Xeon).", "r²SCAN relaxation of the stack in the DFT code, 10 runs (386 atoms): 270 to 1,514 s each on 16 vCPUs (Intel Xeon)."]}